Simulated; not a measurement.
{"formula": "NiV3O8", "space_group": "C2", "property": "band gap and magnetic moments under pressure", "method": {"name": "r²SCAN+U (U = 2.4 eV on Ni and 1 eV on V), from cells of slightly less and more volume with the shape and atoms relaxed, at 0 K", "program": "dft", "known_error": "In our tests of r²SCAN on nine mostly stiff crystals without moments, the gap's dE/d ln V was on average 1.0 eV from the measured one and its dE/dP 7 meV per GPa, though a soft crystal's error per GPa can be many times that, and those tests say nothing of a magnet's slopes."}, "notes": ["The remaining notes are on the crystal's structure and ground state.", "In our tests on oxides, the gap in r²SCAN with a U missed measured ones by 0.5 eV on average, and was about as often too wide as too narrow.", "r²SCAN+U can choose the wrong magnetic order, or give one to a crystal that really has none."], "caution": "Some of these results are doubtful; see the notes after them.", "structure": {"cell": {"a": 8.132, "b": 7.558, "c": 7.542, "beta": 92.91}, "sites": [["Ni", "2a", 0, 0, 0], ["V", "2b", 0, 0.6321, 0.5], ["V", "4c", 0.1935, 0.327, 0.2481], ["O", "4c", 0.0666, 0.4998, 0.3257], ["O", "4c", 0.0772, 0.1556, 0.1871], ["O", "4c", 0.1679, 0.7672, 0.5732], ["O", "4c", 0.1999, 0.9001, 0.9188]], "relaxed_in": "r²SCAN+U (U = 2.4 eV on Ni and 1 eV on V)", "starting_structure": "a calculated one from the Alexandria database"}, "values": {"gap_slope_with_pressure_meV_per_GPa": 452, "gap_slope_with_log_volume_eV": -0.7, "least_direct_gap_slope_with_log_volume_eV": -0.42, "log_moment_slope_with_log_volume": -0.08, "hydrostatic_bulk_modulus_GPa": 1.6}, "ground_state": {"method": "r²SCAN+U", "program": "dft", "energy_above_hull_meV_per_atom": 117, "band_gap_eV": 0.92, "magnetic_order": "antiferromagnetic"}, "notes_on_the_results": {"notes": ["With 2% less and more volume (steps of 0.02 in ln V), and the shape and atoms relaxed, in the same magnetic order, the pressure changes by +0.03 and −0.03 GPa, which is a bulk modulus of 1.6 GPa. Each 1% of volume changes a by 0.19%, b by 0.38% and c by 0.42%, and the angles too.", "The r²SCAN+U gap changes by +14 meV when squeezed and by −14 meV when stretched, so dE/d ln V is −0.70 eV and dE/dP is 451.6 meV per GPa.", "The least direct gap changes by +9 meV when squeezed and by −8 meV when stretched, so its dE/d ln V is −0.42 eV and its dE/dP is 268.6 meV per GPa.", "The integral of the spin density's size, which is 0.25 μB per atom, changes by +0.16% when squeezed and by −0.16% when stretched, so d ln m/d ln V is −0.08.", "A slope of under 1 eV in the volume is within the method's error, so even its sign is unsure.", "The remaining notes are on the crystal's structure and ground state.", "Another structure of this formula, one from the Materials Project in space group Cm, lies 57 meV per atom below the crystal.", "In rougher runs, whose k-points may differ, another magnetic order has nearly the lowest one's energy, and a gap in r²SCAN+U that is about 0.4 eV narrower."]}, "run_times": {"this_property": ["r²SCAN+U relaxation in a fixed cell, 7 runs (24 atoms, 90 k-points, spin-polarised): from 74 s (3 steps) to 3.6 min (6 steps) on 16 vCPUs (AMD EPYC), summing to 14 min.", "r²SCAN+U single point with band energies, 3 runs (24 atoms, 90 k-points, bands at 36 k-points, spin-polarised): 55 to 59 s each on 16 vCPUs (AMD EPYC), summing to 2.9 min.", "Together these used 4.6 vCPU-hours."]}}